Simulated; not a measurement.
{"formula": "Ni3Cu2Si2", "space_group": "R-3m", "property": "electric field gradients and quadrupole couplings", "method": {"name": "r²SCAN", "program": "our DFT code", "known_error": "In our tests on 74 crystals, 83 quadrupole couplings of various elements lay typically 10% from the measured ones, and within 25% four times in five, though small ones can be far off."}, "notes": ["The gradients are for atoms at rest. Vzz is the tensor's principal value of largest size. A coupling is the size of eQVzz/h, for the isotope's tabulated quadrupole moment Q (Stone, IAEA, INDC(NDS)-0833, 2021). A site's number counts its element's sites in the structure's order."], "caution": "Some of these results are doubtful; see the notes after them.", "values": {"sites": {"Ni1": {"Vzz_1e21_V_per_m2": -0.86, "asymmetry": 0.0, "isotope": "61Ni", "quadrupole_coupling_size_MHz": 3.38, "highest_NQR_line_MHz": 1.69}, "Ni2": {"Vzz_1e21_V_per_m2": -1.02, "asymmetry": 0.0, "isotope": "61Ni", "quadrupole_coupling_size_MHz": 4.0, "highest_NQR_line_MHz": 2.0}, "Cu": {"Vzz_1e21_V_per_m2": -3.16, "asymmetry": 0.0, "Vzz_axis": "along c (towards a neighbouring Ni)", "isotope": "63Cu", "quadrupole_coupling_size_MHz": 16.8, "highest_NQR_line_MHz": 8.42}, "Si": {"Vzz_1e21_V_per_m2": 4.44, "asymmetry": 0.0}}}, "structure": {"cell": {"a": 3.864, "c": 18.502}, "sites": [["Ni", "3a", 0, 0, 0], ["Ni", "6c", 0, 0, 0.2708], ["Cu", "6c", 0, 0, 0.1338], ["Si", "6c", 0, 0, 0.4012]], "relaxed_in": "r²SCAN", "starting_structure": "a calculated one from the Alexandria database"}, "ground_state": {"method": "r²SCAN", "program": "our DFT code", "energy_above_hull_meV_per_atom": 67, "magnetic_order": "none"}, "notes_on_the_results": {"notes": ["By Löwdin's projections, Cu's d orbitals hold 9.73 electrons, and dxy + dx²−y² − (dxz + dyz)/2 − dz² is −0.01, with z along the axis of Vzz. These counts move charge from anions to cations, so they compare only between sites with like neighbours, and to about 0.03 electron. A positive imbalance makes Vzz more positive, but uneven p orbitals, which aren't counted, often outweigh it.", "The gradient at Ni1 and Ni2 is less sure than the known error says. In our repeats of gradients over 0.3 × 10²¹ V/m² that passed our other checks, our DFT code's and VASP's sizes differed by over a quarter at 17 of 48 sites of Ni and 12 of 44 of Ir, against 4% of all others.", "At Ni1, Ni2 and Si, a coarser mesh of k-points may change the gradient by up to a quarter, or by 0.04 × 10²¹ V/m² where it is small."]}, "run_times": {"this_property": ["Our DFT code, r²SCAN single point with electric field gradients (7 atoms, 5,324 k-points): 16 s on 16 vCPUs (AMD EPYC).", "Our DFT code, r²SCAN single point with electric field gradients (7 atoms, 2,704 k-points): 23 s on 4 vCPUs (AMD EPYC).", "Our DFT code, r²SCAN single point (7 atoms, 1,323 k-points): 13 s on 4 vCPUs (AMD EPYC).", "Together these used 6.7 vCPU-minutes."]}}